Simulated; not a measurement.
{"subject": "A step of wet etching: the Si–O bond of Si(OSiH₃)(OH)₂–OSiH₃, attacked in water by HF₂⁻, with 6 further water molecules", "context": "The cluster is a free molecule that stands for one site of SiO₂, with no lattice to hold it. The etchant is met in buffered and dilute HF. Clusters and etchants are crossed systematically, so this needn't be a workable etch, and one step's rate isn't a film's etch rate.", "cluster_smiles": "O[Si:1](O)(O[SiH3])[O:2][SiH3]", "etchant_smiles": "[F-:3].F", "numbered_atoms": "1 is the centre, 2 leaves it, and 3 or an atom like it attacks. Protons on N, O, S and halogens are free to move, so the names are of the starting forms.", "total_charge": -1, "method": {"search": "A learned potential (OrbMol-v2), with a correction for the solvent that we fitted to DFT, searched at random for the complexes, intermediates and saddles, with protons passing directly or by way of the other molecules. It kept only paths on which the named etchant breaks the named bond, though a water may bind the centre too, and which leave the cluster's other bonds whole. So an attack by another of the molecules, on another bond or on a capping group may be faster. Most of that search ran on a quicker network that we taught to copy the potential, which then refined the lowest. All structures are closed shells, so no path by way of radicals, or of the solid's own electrons and holes, was searched.", "structures_and_vibrations": "B3LYP-D4 in PySCF, in a C-PCM continuum of water with SMD's radii (but at least 2 Å for metals), then converged the lowest candidates, followed each saddle downhill to both its ends by relaxations in short steps, and gave the vibrations, by differences of its forces. Its basis is def2-SVP on H to F, and def2-TZVP on heavier atoms without the main groups' f functions, with diffuse functions on N, chalcogens and halogens. Every structure, vibration and energy here is from DFT or beyond. ", "energies": "Final energies are single points by PySCF, in the def2-TZVPD basis with density fitting, in SMD's continuum of water at 25 °C, with SMD18's radii for Br and I and at least 2 Å for each metal. Elements past Kr have def2's scalar-relativistic core potentials, and there is no other relativity, no spin–orbit coupling and no counterpoise correction. The second continuum is C-PCM, with 1.2 times the van der Waals radii (1.32 Å for H, and at least 2.4 Å for metals) and no surface tensions. The values in a vacuum are on the same structures. There most ions with two or more negative charges don't bind their last electrons, which only the basis holds in. CCSD(T) is a composite estimate of its basis limit in a vacuum, with ωB97M-V's solvation energy added: Hartree–Fock in quadruple zeta, MP2's correlation extrapolated from triple and quadruple zeta (both by PySCF), and Psi4's DLPNO-CCSD(T) less its local MP2 in triple zeta, with its normal cut-offs, but for a tight one on pairs and looser ones on triples. The bases are jun-cc-pV(n+d)Z for H, B to F and Al to Cl, cc-pwCVnZ for the d block, and aug-cc-pwCVnZ less its highest diffuse shell for the heavier p block, with core potentials from Cu on. The d block's outer cores and the heavier p block's d shells are correlated, and other cores are frozen. On 14 small reactions of ours, the local approximation was 0.014 eV (0.6% of their mean size) from canonical CCSD(T) on average, and at most 0.04 eV (3%), and bound every complex a little too weakly.", "charges_and_bond_orders": "Charges, Wiberg's bond orders (both in intrinsic atomic orbitals) and frontier levels are ωB97M-V's in SMD. Atoms are numbered by their lines in that point's own structure, and angles are in degrees.", "free_energies": "A free energy adds to each method's energy the zero-point and thermal terms of a rigid rotor and harmonic oscillator, with Grimme's free-rotor entropy for soft modes, at 1 mol/L. Each state is the lowest arrangement that was found for it, with no symmetry number or entropy of conformers, so values are for one bond. Changes of conformer and of hydrogen bonds, the moves of protons away from an intermediate's centre or within the reactants' and products' complexes, and a metal's uptake of water are all taken to be fast.", "barriers_and_rates": "The barrier is the largest rise in free energy along the path, from the separate reactants, their complex, or any intermediate that is reached before that rise's top. B3LYP-D4, with estimated thermal terms, judges which minima off the path are so reached. But where such a minimum seemed deep enough to raise the barrier, and its way in lay within about 30 kJ/mol of that top, ωB97M-V at 25 °C settles it for all methods. Every method's barrier is along the path that is lowest by ωB97M-V, which needn't be its own lowest. Rates are Eyring's, with no tunnelling or recrossing. The continuum is that of pure water at 25 °C at every temperature, which is a rough stand-in for a hot or concentrated bath, and its own entropy is counted in the energy. Bringing molecules together costs a gas's entropy here, so a barrier from the separate reactants probably grows too fast with temperature, by roughly 15 kJ/mol in 100 K, and these rates give no reliable activation energy."}, "known_errors": "These calculations missed their check against measurements, in every method. On 31 measured rates of molecules in water, ωB97M-V's barriers are 13 kJ/mol (17%) off on average, which is over a hundredfold in rate. It orders 49 of 53 clearly different pairs of molecules' rates rightly, but its differences are about as far off as the measured ones are large. Against 19 etch rates of Si, Ge and their compounds, each taken as one site's barrier, it's 27 kJ/mol (30%) off, and orders only 16 of 21 clear pairs rightly, so it doesn't predict selectivities. Its 22 activation energies are 30 kJ/mol (51%) too low on average. No molecule tested an oxidation, fluoride's attack on Si, or any bond of Si or Ge but Si–O, and nothing tested HfO₂, ZrO₂, a low-k film or any III–V compound but AlN. For Si–O bonds, ωB97M-V's barriers are 13 kJ/mol (19%) too high on average for four methylsiloxanes with H₃O⁺ and OH⁻, but 30 (30%) too low against six etch rates of silica. In our own tests, three new searches in place of the one, with an earlier and less thorough way of following them up, moved 102 barriers by 4 kJ/mol (6%) on average, 13 of them by over 10, and by at most 26. Converging and vibrating the structures again in a triple-zeta basis on every atom moved 21 smaller cases' barriers by 1.2 kJ/mol (1.4%) on average, and by at most 4. The forces leave out the grid's response. Adding it, on a finer grid, moved 34 structures' free energies by 0.3 kJ/mol on average (0.4% of a typical barrier), and by at most 3.", "separate_reactants": {"about": "The zero of every level is the cluster alone at 1 mol/L, and the etchant together with its waters at 1 mol/L, each in the continuum.", "cluster": {"centre": "Si2", "centre's_charge": 1.96, "centre's_neighbours": [{"atoms": "Si2–O6", "group": "O(Si), which leaves", "length_ang": 1.619, "bond_order": 0.73, "charge": -1.02, "hydrogen_bonds_accepted": 0}, {"atoms": "Si2–O1", "group": "OH", "length_ang": 1.633, "bond_order": 0.76, "charge": -0.91, "hydrogen_bonds_accepted": 0, "angle_from_the_leaving_atom": 105}, {"atoms": "Si2–O3", "group": "OH", "length_ang": 1.636, "bond_order": 0.75, "charge": -0.91, "hydrogen_bonds_accepted": 0, "angle_from_the_leaving_atom": 112}, {"atoms": "Si2–O4", "group": "O(Si)", "length_ang": 1.619, "bond_order": 0.72, "charge": -1.02, "hydrogen_bonds_accepted": 0, "angle_from_the_leaving_atom": 111}], "highest_filled_eV": -11.099, "lowest_empty_eV": 0.637, "imaginary_modes_counted_as_real_per_cm": ["16i"]}, "etchant_with_its_waters": {"molecules": "HF₂⁻ + 6 H₂O", "highest_filled_eV": -11.17}}, "mechanism": "associative: the centre takes a new group, and the bond breaks afterwards", "lowest_path_found": [{"point": "the reactants' complex", "molecules": "Si₃H₈O₄ + 2 F⁻ + H₃O⁺ + 5 H₂O", "free_energy_at_25_C_kJ_per_mol": {"PBE0-D3(BJ)": 11.0, "r²SCAN-D4": 9.0, "LC-ωPBE-D3(BJ)": 18.1, "ωB97M-V in C-PCM": 22.4}, "energy_without_thermal_terms_by_ωB97M-V_kJ_per_mol": -44.4, "centre": "Si2", "centre's_charge": 1.93, "centre's_neighbours": [{"atoms": "Si2–O6", "group": "O(Si), which leaves", "length_ang": 1.627, "bond_order": 0.72, "charge": -1.01, "hydrogen_bonds_accepted": 0}, {"atoms": "Si2–O1", "group": "OH", "length_ang": 1.631, "bond_order": 0.76, "charge": -0.92, "hydrogen_bonds_accepted": 1, "angle_from_the_leaving_atom": 110}, {"atoms": "Si2–O3", "group": "OH", "length_ang": 1.63, "bond_order": 0.76, "charge": -0.92, "hydrogen_bonds_accepted": 1, "angle_from_the_leaving_atom": 109}, {"atoms": "Si2–O4", "group": "O(Si)", "length_ang": 1.623, "bond_order": 0.72, "charge": -1.02, "hydrogen_bonds_accepted": 0, "angle_from_the_leaving_atom": 110}], "imaginary_modes_counted_as_real_per_cm": ["10i"]}, {"point": "saddle 1", "what": "Between the two ends of its descents, Si2–F9 forms.", "unstable_mode_per_cm": "116i", "that_mode_mostly_changes": ["Si2–F9"], "free_energy_at_25_C_kJ_per_mol": {"ωB97M-V": 43.6, "PBE0-D3(BJ)": 45.9, "r²SCAN-D4": 35.1, "LC-ωPBE-D3(BJ)": 46.9, "ωB97M-V in C-PCM": 51.7}, "energy_without_thermal_terms_by_ωB97M-V_kJ_per_mol": -30.4, "centre": "Si2", "centre's_charge": 1.89, "centre's_neighbours": [{"atoms": "Si2–O6", "group": "O(Si), which leaves", "length_ang": 1.645, "bond_order": 0.7, "charge": -1.01, "hydrogen_bonds_accepted": 0}, {"atoms": "Si2–O1", "group": "OH", "length_ang": 1.65, "bond_order": 0.73, "charge": -0.89, "hydrogen_bonds_accepted": 1, "angle_from_the_leaving_atom": 118}, {"atoms": "Si2–O3", "group": "OH", "length_ang": 1.668, "bond_order": 0.7, "charge": -0.88, "hydrogen_bonds_accepted": 1, "angle_from_the_leaving_atom": 117}, {"atoms": "Si2–O4", "group": "O(Si)", "length_ang": 1.685, "bond_order": 0.62, "charge": -1.04, "hydrogen_bonds_accepted": 0, "angle_from_the_leaving_atom": 99}, {"atoms": "Si2–F9", "group": "F", "length_ang": 2.079, "bond_order": 0.26, "charge": -0.62, "hydrogen_bonds_accepted": 2, "angle_from_the_leaving_atom": 85}]}, {"point": "intermediate 1", "what": "an adduct", "molecules": "Si₃H₈O₄F⁻ + HF + 6 H₂O", "free_energy_at_25_C_kJ_per_mol": {"ωB97M-V": 36.0, "PBE0-D3(BJ)": 38.9, "r²SCAN-D4": 32.5, "LC-ωPBE-D3(BJ)": 40.8, "ωB97M-V in C-PCM": 34.5}, "energy_without_thermal_terms_by_ωB97M-V_kJ_per_mol": -37.5, "centre": "Si2", "centre's_charge": 1.88, "centre's_neighbours": [{"atoms": "Si2–O6", "group": "O(Si), which leaves", "length_ang": 1.72, "bond_order": 0.58, "charge": -1.04, "hydrogen_bonds_accepted": 0}, {"atoms": "Si2–O1", "group": "OH", "length_ang": 1.668, "bond_order": 0.71, "charge": -0.89, "hydrogen_bonds_accepted": 1, "angle_from_the_leaving_atom": 91}, {"atoms": "Si2–O3", "group": "OH", "length_ang": 1.69, "bond_order": 0.67, "charge": -0.88, "hydrogen_bonds_accepted": 1, "angle_from_the_leaving_atom": 91}, {"atoms": "Si2–O4", "group": "O(Si)", "length_ang": 1.671, "bond_order": 0.66, "charge": -1.01, "hydrogen_bonds_accepted": 0, "angle_from_the_leaving_atom": 94}, {"atoms": "Si2–F9", "group": "F", "length_ang": 1.82, "bond_order": 0.41, "charge": -0.62, "hydrogen_bonds_accepted": 1, "angle_from_the_leaving_atom": 178}]}, {"point": "saddle 2", "what": "Between the two ends of its descents, H24 moves from F9 to O6.", "unstable_mode_per_cm": "74i", "that_mode_mostly_changes": ["O6–H24", "F9–H24"], "free_energy_at_25_C_kJ_per_mol": {"ωB97M-V": 36.6, "PBE0-D3(BJ)": 38.4, "r²SCAN-D4": 32.9, "LC-ωPBE-D3(BJ)": 39.1, "ωB97M-V in C-PCM": 33.3}, "energy_without_thermal_terms_by_ωB97M-V_kJ_per_mol": -34.3, "note": "By ωB97M-V, with the thermal terms, it lies under a neighbouring minimum, and so is no barrier from that side.", "centre": "Si2", "centre's_charge": 1.91, "centre's_neighbours": [{"atoms": "Si2–O6", "group": "OH(Si), which leaves", "length_ang": 1.88, "bond_order": 0.42, "charge": -0.92, "hydrogen_bonds_accepted": 0}, {"atoms": "Si2–O1", "group": "OH", "length_ang": 1.676, "bond_order": 0.69, "charge": -0.88, "hydrogen_bonds_accepted": 1, "angle_from_the_leaving_atom": 89}, {"atoms": "Si2–O3", "group": "OH", "length_ang": 1.656, "bond_order": 0.73, "charge": -0.89, "hydrogen_bonds_accepted": 1, "angle_from_the_leaving_atom": 91}, {"atoms": "Si2–O4", "group": "O(Si)", "length_ang": 1.661, "bond_order": 0.66, "charge": -1.01, "hydrogen_bonds_accepted": 0, "angle_from_the_leaving_atom": 86}, {"atoms": "Si2–F8", "group": "F", "length_ang": 1.696, "bond_order": 0.51, "charge": -0.64, "hydrogen_bonds_accepted": 0, "angle_from_the_leaving_atom": 178}], "other_changing_bonds": [{"atoms": "O6–H24", "length_ang": 1.204, "bond_order": 0.42}, {"atoms": "F9–H24", "length_ang": 1.144, "bond_order": 0.4}]}, {"point": "intermediate 2", "what": "an adduct", "molecules": "Si₃H₉O₄F + F⁻ + 6 H₂O", "free_energy_at_25_C_kJ_per_mol": {"ωB97M-V": 36.6, "PBE0-D3(BJ)": 42.2, "r²SCAN-D4": 33.9, "LC-ωPBE-D3(BJ)": 42.1, "ωB97M-V in C-PCM": 36.8}, "energy_without_thermal_terms_by_ωB97M-V_kJ_per_mol": -42.8, "centre": "Si2", "centre's_charge": 1.91, "centre's_neighbours": [{"atoms": "Si2–O6", "group": "OH(Si), which leaves", "length_ang": 2.001, "bond_order": 0.33, "charge": -0.86, "hydrogen_bonds_accepted": 0}, {"atoms": "Si2–O1", "group": "OH", "length_ang": 1.651, "bond_order": 0.73, "charge": -0.9, "hydrogen_bonds_accepted": 1, "angle_from_the_leaving_atom": 88}, {"atoms": "Si2–O3", "group": "OH", "length_ang": 1.649, "bond_order": 0.74, "charge": -0.9, "hydrogen_bonds_accepted": 1, "angle_from_the_leaving_atom": 89}, {"atoms": "Si2–O4", "group": "O(Si)", "length_ang": 1.654, "bond_order": 0.66, "charge": -1.01, "hydrogen_bonds_accepted": 0, "angle_from_the_leaving_atom": 82}, {"atoms": "Si2–F8", "group": "F", "length_ang": 1.679, "bond_order": 0.53, "charge": -0.63, "hydrogen_bonds_accepted": 0, "angle_from_the_leaving_atom": 177}]}, {"point": "saddle 3", "what": "Between the two ends of its descents, Si2–O6 breaks.", "unstable_mode_per_cm": "118i", "that_mode_mostly_changes": ["Si2–O6"], "free_energy_at_25_C_kJ_per_mol": {"ωB97M-V": 37.0, "PBE0-D3(BJ)": 43.3, "r²SCAN-D4": 34.2, "LC-ωPBE-D3(BJ)": 44.4, "ωB97M-V in C-PCM": 36.3}, "energy_without_thermal_terms_by_ωB97M-V_kJ_per_mol": -40.2, "centre": "Si2", "centre's_charge": 1.93, "centre's_neighbours": [{"atoms": "Si2–O6", "group": "OH(Si), which leaves", "length_ang": 2.236, "bond_order": 0.22, "charge": -0.87, "hydrogen_bonds_accepted": 0}, {"atoms": "Si2–O1", "group": "OH", "length_ang": 1.637, "bond_order": 0.76, "charge": -0.9, "hydrogen_bonds_accepted": 1, "angle_from_the_leaving_atom": 85}, {"atoms": "Si2–O3", "group": "OH", "length_ang": 1.634, "bond_order": 0.76, "charge": -0.9, "hydrogen_bonds_accepted": 1, "angle_from_the_leaving_atom": 85}, {"atoms": "Si2–O4", "group": "O(Si)", "length_ang": 1.639, "bond_order": 0.69, "charge": -1.01, "hydrogen_bonds_accepted": 0, "angle_from_the_leaving_atom": 79}, {"atoms": "Si2–F8", "group": "F", "length_ang": 1.655, "bond_order": 0.55, "charge": -0.62, "hydrogen_bonds_accepted": 0, "angle_from_the_leaving_atom": 177}]}, {"point": "the products' complex", "molecules": "Si₂H₅O₃F + SiH₄O + F⁻ + 6 H₂O", "free_energy_at_25_C_kJ_per_mol": {"ωB97M-V": 23.5, "PBE0-D3(BJ)": 13.9, "r²SCAN-D4": 13.5, "LC-ωPBE-D3(BJ)": 23.5, "ωB97M-V in C-PCM": 19.9}, "energy_without_thermal_terms_by_ωB97M-V_kJ_per_mol": -44.2, "centre": "Si2", "centre's_charge": 1.99, "centre's_neighbours": [{"atoms": "Si2–O6", "group": "OH(Si), which leaves", "length_ang": 3.598, "bond_order": 0, "charge": -0.92, "hydrogen_bonds_accepted": 1}, {"atoms": "Si2–O1", "group": "OH", "length_ang": 1.62, "bond_order": 0.77, "charge": -0.91, "hydrogen_bonds_accepted": 1}, {"atoms": "Si2–O3", "group": "OH", "length_ang": 1.613, "bond_order": 0.79, "charge": -0.92, "hydrogen_bonds_accepted": 1}, {"atoms": "Si2–O4", "group": "O(Si)", "length_ang": 1.608, "bond_order": 0.75, "charge": -1.02, "hydrogen_bonds_accepted": 0}, {"atoms": "Si2–F8", "group": "F", "length_ang": 1.617, "bond_order": 0.61, "charge": -0.59, "hydrogen_bonds_accepted": 0}]}], "barrier": {"at_25_C_kJ_per_mol": {"ωB97M-V": 43.6, "PBE0-D3(BJ)": 45.9, "r²SCAN-D4": 35.1, "LC-ωPBE-D3(BJ)": 46.9, "ωB97M-V in C-PCM": 51.7}, "range_over_the_methods_kJ_per_mol": 16.6, "that_range_as_percent_of_ωB97M-V's_barrier": 38, "by_ωB97M-V_it_runs": "from the separate reactants to saddle 1", "its_parts_by_ωB97M-V_kJ_per_mol": {"energy_in_a_vacuum": -46.5, "the_continuum": 16.1, "zero_point_energy": 12.5, "thermal_enthalpy": -3.5, "minus_T_times_entropy": 65.0}, "the_same_rise_by_the_structures'_B3LYP-D4_kJ_per_mol": 48.8}, "rates": [{"celsius": 25, "barrier_by_ωB97M-V_kJ_per_mol": 43.6, "log10_of_the_rate_per_second_with_1_mol_per_L_of_etchant": {"ωB97M-V": 5.2, "PBE0-D3(BJ)": 4.7, "r²SCAN-D4": 6.6, "LC-ωPBE-D3(BJ)": 4.6, "ωB97M-V in C-PCM": 3.7}, "log10_of_the_dilute_rate_constant_from_the_separate_reactants_by_ωB97M-V_L_per_mol_s": 5.2}, {"celsius": 80, "barrier_by_ωB97M-V_kJ_per_mol": 55.7, "log10_of_the_rate_per_second_with_1_mol_per_L_of_etchant": {"ωB97M-V": 4.6, "PBE0-D3(BJ)": 4.3, "r²SCAN-D4": 5.9, "LC-ωPBE-D3(BJ)": 4.1, "ωB97M-V in C-PCM": 3.4}}], "net_reaction": {"about": "That bond's reaction with the neutral reagent, between separate molecules in the continuum with no explicit water, each at 1 mol/L but for water, which is pure. Against eight measured equilibria, ωB97M-V's net reactions are 28 kJ/mol (109%) too favourable for the four in which HF replaces a borate's OH, and 6 (47%) off on average for the rest. Against the NBS tables (Wagman et al., J. Phys. Chem. Ref. Data 11, Suppl. 2, 1982), ωB97M-V in SMD hydrates a lone HF 14 kJ/mol (43%) too weakly, and a water 4 kJ/mol (16%) too strongly, which by itself makes the side with HF too high.", "smiles": "F + O[Si](O)(O[SiH3])O[SiH3] >> O[SiH3] + O[Si](O)(F)O[SiH3]", "free_energy_at_25_C_kJ_per_mol": {"ωB97M-V": -26.8, "PBE0-D3(BJ)": -24.6, "r²SCAN-D4": -29.7, "LC-ωPBE-D3(BJ)": -23.0, "CCSD(T)": -25.6, "ωB97M-V in C-PCM": -24.1}, "energy_without_thermal_terms_by_ωB97M-V_kJ_per_mol": -21.8}, "starts_in_the_search": 9577, "series": ["Si–OSiH₃, with OH or OSiH₃ on the centre, in which what changes is the number of OSiH₃ groups on the centre", "Si(OSiH₃)–OSiH₃, with OH or F on the centre, in which what changes is the number of F groups on the centre", "Si(OSiH₃)(OH)₂–OSiH₃ with each etchant"], "structures_ang": {"the separate cluster": ["O -2.441 0.734 0.450", "Si -0.810 0.674 0.385", "O -0.113 2.071 0.872", "O -0.294 0.429 -1.129", "Si 0.935 0.482 -2.228", "O -0.396 -0.566 1.340", "Si 0.429 -1.984 1.510", "H -2.897 1.464 0.005", "H -0.295 2.407 1.763", "H 0.892 1.777 -2.947", "H 2.237 0.339 -1.533", "H 0.745 -0.633 -3.183", "H 1.373 -1.848 2.644", "H 1.174 -2.278 0.263", "H -0.540 -3.069 1.789"], "the reactants' complex": ["O -1.708 0.273 0.448", "Si -1.275 -1.190 -0.127", "O 0.215 -1.222 -0.787", "O -2.322 -1.559 -1.310", "Si -2.824 -1.295 -2.856", "O -1.365 -2.309 1.051", "Si -1.977 -2.735 2.520", "F 1.151 2.844 0.838", "F 2.244 -0.932 0.703", "O -0.359 1.332 2.423", "O -0.720 2.502 -1.043", "O 1.214 -0.814 3.112", "O 0.546 0.751 -2.765", "O 2.950 1.373 0.217", "O 3.125 1.432 -2.384", "H -1.229 1.784 -0.614", "H 1.024 -1.128 -0.192", "H -4.068 -2.071 -3.066", "H -3.092 0.149 -3.063", "H -1.784 -1.748 -3.811", "H -2.250 -1.525 3.332", "H -0.985 -3.592 3.206", "H -3.237 -3.493 2.324", "H 0.237 1.926 1.902", "H 0.222 0.603 2.751", "H 3.059 1.432 -0.791", "H 0.087 1.453 -2.240", "H -0.013 2.699 -0.380", "H 1.658 -0.903 2.228", "H -1.216 0.655 1.244", "H 0.490 -0.030 -2.172", "H 2.153 2.032 0.494", "H 2.662 0.400 0.431", "H 1.928 -0.622 3.737", "H 2.179 1.210 -2.615", "H 3.280 2.319 -2.743"], "saddle 1": ["O -1.394 0.320 0.119", "Si -0.852 -1.052 -0.620", "O 0.500 -1.050 -1.597", "O -1.933 -0.997 -1.912", "Si -3.227 -0.094 -2.327", "O -1.304 -2.500 0.015", "Si -0.804 -3.575 1.153", "F 1.193 2.840 1.300", "F 0.591 -1.070 0.876", "O -0.765 1.440 2.515", "O -0.408 2.772 -0.882", "O 0.661 -0.745 3.535", "O 1.037 1.408 -2.813", "O 2.349 0.810 0.876", "O 3.384 1.162 -1.479", "H -0.896 1.960 -0.628", "H 1.333 -1.149 -1.113", "H -4.294 -0.144 -1.293", "H -2.860 1.329 -2.550", "H -3.777 -0.638 -3.594", "H 0.593 -4.014 0.923", "H -1.695 -4.756 1.035", "H -0.936 -3.025 2.523", "H -0.288 0.755 3.033", "H -0.057 2.033 2.171", "H 2.771 0.884 -0.046", "H 0.542 1.987 -2.183", "H 0.202 2.906 -0.120", "H 0.633 -0.997 2.583", "H -1.090 0.591 1.022", "H 0.773 0.503 -2.537", "H 1.822 1.761 1.076", "H 1.668 0.070 0.854", "H 0.103 -1.400 3.981", "H 3.844 0.390 -1.843", "H 2.579 1.285 -2.053"], "intermediate 1": ["O -1.312 0.200 0.408", "Si -0.706 -1.341 0.203", "O 0.526 -1.651 -0.913", "O -1.178 -2.574 1.227", "Si -0.619 -3.200 2.638", "O -1.909 -1.704 -0.971", "Si -2.811 -3.033 -1.235", "F 2.407 2.271 2.668", "F 0.601 -0.938 1.403", "O -0.273 2.363 1.781", "O -1.599 1.754 -1.842", "O 0.232 3.563 -0.680", "O 0.564 0.319 -2.877", "O 2.697 0.626 0.957", "O 2.237 1.851 -1.421", "H -1.612 1.163 -1.051", "H 1.418 -1.571 -0.545", "H 0.774 -3.698 2.509", "H -0.686 -2.219 3.749", "H -1.497 -4.349 2.974", "H -3.864 -3.226 -0.202", "H -1.997 -4.278 -1.295", "H -3.494 -2.873 -2.547", "H 0.600 2.341 2.217", "H -0.111 2.873 0.954", "H 2.551 1.052 0.070", "H -0.248 0.830 -2.642", "H -1.072 2.521 -1.534", "H 0.416 4.506 -0.803", "H -0.827 0.823 0.996", "H 0.533 -0.458 -2.273", "H 2.567 1.564 1.918", "H 1.932 0.016 1.091", "H 1.044 3.082 -0.974", "H 3.017 2.122 -1.928", "H 1.695 1.274 -2.029"], "saddle 2": ["O 1.382 0.627 1.275", "Si -0.284 0.748 1.136", "O -1.066 0.390 -0.280", "O -1.178 1.129 2.483", "Si -1.743 2.488 3.216", "O -0.427 -1.041 1.697", "Si -1.345 -1.551 2.995", "F -0.122 2.367 0.661", "F 0.567 -2.693 0.356", "O 1.914 -1.850 -1.825", "O 1.856 2.464 -2.812", "O 2.879 0.652 -1.069", "O -1.696 -2.135 -1.193", "O -0.694 1.372 -2.812", "O -0.301 -1.299 -3.462", "H 1.691 -0.207 1.656", "H -1.338 -0.539 -0.469", "H -2.478 2.053 4.427", "H -0.627 3.380 3.617", "H -2.668 3.233 2.327", "H -2.773 -1.197 2.835", "H -1.220 -3.030 2.990", "H -0.820 -1.038 4.279", "H 0.101 -1.887 1.021", "H 2.558 -2.529 -2.076", "H 1.470 -2.193 -1.014", "H 1.899 3.334 -2.388", "H 2.263 1.836 -2.156", "H 2.606 -0.236 -1.396", "H 2.387 0.741 -0.223", "H -1.296 -1.906 -2.066", "H -0.971 -2.584 -0.716", "H 0.190 1.809 -2.830", "H -0.830 1.124 -1.867", "H 0.539 -1.504 -2.995", "H -0.425 -0.328 -3.323"], "intermediate 2": ["O 1.296 1.005 0.766", "Si -0.327 1.308 0.759", "O -1.227 0.994 -0.586", "O -1.098 1.637 2.185", "Si -1.560 2.963 3.046", "O -0.628 -0.582 1.346", "Si -1.420 -1.004 2.767", "F -0.114 2.920 0.342", "F 0.300 -2.398 -0.025", "O 1.686 -1.849 -2.209", "O 2.367 -1.447 1.402", "O 2.414 0.825 -1.825", "O -1.842 -1.508 -1.484", "O 0.016 1.687 -2.990", "O -0.414 -0.956 -3.829", "H 1.634 0.125 1.062", "H -1.503 0.065 -0.797", "H -2.221 2.468 4.276", "H -0.383 3.786 3.416", "H -2.515 3.790 2.270", "H -0.691 -0.517 3.955", "H -2.817 -0.524 2.759", "H -1.414 -2.488 2.767", "H -0.250 -1.349 0.762", "H 2.333 -2.552 -2.368", "H 1.196 -2.110 -1.387", "H 3.211 -1.520 0.933", "H 1.725 -1.961 0.860", "H 2.249 -0.134 -1.975", "H 2.102 0.973 -0.906", "H -1.454 -1.350 -2.376", "H -1.136 -1.993 -1.006", "H 0.930 1.481 -2.683", "H -0.515 1.559 -2.173", "H 0.377 -1.352 -3.399", "H -0.306 0.008 -3.654"], "saddle 3": ["O 1.263 1.038 0.759", "Si -0.321 1.445 0.707", "O -1.220 1.047 -0.598", "O -1.095 1.705 2.129", "Si -1.592 2.944 3.094", "O -0.692 -0.658 1.369", "Si -1.404 -1.025 2.828", "F -0.084 3.026 0.279", "F 0.301 -2.472 -0.060", "O 1.690 -1.896 -2.220", "O 2.296 -1.404 1.353", "O 2.419 0.774 -1.833", "O -1.778 -1.441 -1.477", "O 0.064 1.674 -3.039", "O -0.380 -0.973 -3.862", "H 1.564 0.140 1.051", "H -1.459 0.102 -0.802", "H -2.231 2.339 4.285", "H -0.435 3.771 3.513", "H -2.573 3.796 2.379", "H -0.622 -0.481 3.960", "H -2.792 -0.515 2.878", "H -1.428 -2.506 2.929", "H -0.314 -1.410 0.805", "H 2.347 -2.590 -2.381", "H 1.195 -2.170 -1.403", "H 3.140 -1.452 0.879", "H 1.665 -1.939 0.814", "H 2.246 -0.185 -1.971", "H 2.107 0.940 -0.918", "H -1.408 -1.312 -2.382", "H -1.081 -1.955 -1.011", "H 0.963 1.447 -2.703", "H -0.492 1.579 -2.236", "H 0.401 -1.376 -3.422", "H -0.263 -0.009 -3.694"], "the products' complex": ["O 0.472 0.545 1.725", "Si -0.893 1.215 1.165", "O -1.524 0.517 -0.145", "O -0.617 2.770 0.867", "Si -0.794 4.141 -0.031", "O 0.186 -1.868 2.675", "Si -0.977 -2.249 3.786", "F -1.987 1.131 2.353", "F 0.377 -3.213 0.628", "O 1.968 -2.147 -1.207", "O 2.006 2.097 -2.022", "O 2.605 0.279 -0.101", "O -1.492 -1.995 -0.741", "O -0.500 1.205 -2.691", "O -0.034 -1.439 -3.054", "H 0.410 -0.377 2.122", "H -1.513 -0.490 -0.307", "H 0.513 4.482 -0.639", "H -1.805 3.922 -1.092", "H -1.230 5.232 0.869", "H -2.322 -2.306 3.158", "H -0.695 -3.563 4.420", "H -0.956 -1.185 4.817", "H 0.281 -2.458 1.830", "H 1.333 -1.930 -1.923", "H 1.412 -2.579 -0.510", "H 2.001 2.971 -1.605", "H 2.254 1.462 -1.296", "H 2.396 -0.603 -0.505", "H 1.911 0.401 0.581", "H -1.073 -1.922 -1.628", "H -0.823 -2.492 -0.197", "H 0.389 1.576 -2.464", "H -0.929 1.055 -1.823", "H -0.162 -1.730 -3.969", "H -0.186 -0.456 -3.045"]}, "run_times": ["search by a learned potential (OrbMol-v2) plus a model of solvation (36 atoms): 1,146 s on 32 vCPUs (AMD EPYC).", "convergence of saddles, with the descents to their ends, by B3LYP-D4 in C-PCM water, in PySCF, 3 runs (36 atoms): 1,179 to 1,575 s each on 16 vCPUs (AMD EPYC, Intel Xeon).", "relaxation of the lowest candidates by B3LYP-D4 in C-PCM water, in PySCF, 5 runs (36 atoms): 764 to 896 s each on 16 vCPUs (AMD EPYC, Intel Xeon).", "vibrations by B3LYP-D4 in C-PCM water, in PySCF, 8 runs (36 atoms): 1,140 to 2,506 s each on 32 vCPUs (AMD EPYC, Intel Xeon).", "def2-TZVPD single points in PySCF, in four functionals in SMD water, and in ωB97M-V also in C-PCM and a vacuum, 8 runs (36 atoms): 1,000 to 1,524 s each on 8 vCPUs (AMD EPYC, Intel Xeon).", "search by a learned potential (OrbMol-v2) plus a model of solvation, 3 runs (11 to 21 atoms): 97 to 1,103 s each on 16 vCPUs (AMD EPYC).", "relaxation of the lowest candidates by B3LYP-D4 in C-PCM water, in PySCF, 5 runs (2 to 21 atoms): 12 to 315 s each on 4 vCPUs (AMD EPYC, Intel Xeon).", "vibrations by B3LYP-D4 in C-PCM water, in PySCF, 2 runs (15 to 21 atoms): 145 to 340 s each on 16 vCPUs (AMD EPYC).", "search by a learned potential (OrbMol-v2) plus a model of solvation, 2 runs (2 to 6 atoms): 11 to 18 s each on 4 vCPUs (AMD EPYC).", "vibrations by B3LYP-D4 in C-PCM water, in PySCF, 3 runs (2 to 11 atoms): 7 to 245 s each on 4 vCPUs (AMD EPYC).", "def2-TZVPD single points in PySCF, in four functionals in SMD water, and in ωB97M-V also in C-PCM and a vacuum, 5 runs (2 to 21 atoms): 11 to 374 s each on 4 vCPUs (AMD EPYC)."]}